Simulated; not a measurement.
{"material": "amorphous Sb₄₂Te₅₈", "family": "selector and phase-change alloys", "design": {"base": "Te", "second": "Sb", "second_percent": 42, "third": null, "third_percent": 0, "fourth": null, "fourth_percent": 0}, "nominal_atomic_percent": {"Sb": 42.0, "Te": 58.0}, "method": "One cell of this glass, which learned potentials quenched from the melt and DFT then relaxed. One cell's values scatter about the glass's. The melts were cooled under a load, which was chosen to bring six trial glasses near their measured densities. So fast a quench leaves more disorder than a real glass has, and the composition may really crystallise or unmix. VASP then calculated the cells in r²SCAN+rVV10 at one k-point, without spin. A cell counts as relaxed if no force is over 0.15 eV/Å. A learned potential proposes how the ions follow a strain or a field, and directions in which it slides are pinned. That can leave one cell's modulus a fifth too high. The moduli are Voigt's averages, an upper bound. Neighbours are counted within 0.4 Å of the sum of their covalent radii but not across four-membered rings, and their means are over the atoms. The mean bond length averages each kind of bond's median. The formation energy is from the elements' crystals and molecules, whose runs had their own cutoff and k-meshes, with no correction. The electrons' responses are plain r²SCAN's. The spectrum is of independent electrons on a finer mesh, with the empty bands raised by HSE06's shift. Tauc's line is fitted where α is 100,000 to 400,000 per cm. The index is at 1550 nm, from that spectrum alone. The index leaves out the defects' absorption, below the Tauc gap or under 0.25 eV in r²SCAN. A nearly gapless cell's index can be a fifth from the others'.", "check_against_measurements": {"summary": "Against measurements on chalcogenide films and glasses, this method's mean error, and its root-mean-square error in a change, were: density 3% low and 4% (32 cases, and 1 with no value); Young's modulus 14% low and 20% (32 cases); index 7% high and 11% (18 cases); dielectric constant κ 4% high and 24% (8 cases, and 2 with no value); Tauc gap 22% low and 29% (27 cases). Over amorphous materials of all sorts, they were 1% high and 2% for 50 bond lengths, and 1% high and 13% for 53 coordination numbers. Between like materials the Tauc gap did no better than predicting no change. There were too few cases to judge dielectric constant κ. No formation energy or thermal conductivity was compared.", "properties": {"density": {"bar": "met", "least_change_taken_as_resolved": "10%"}, "Young's modulus": {"bar": "missed, with an error in a change of 20%, against a bar of 13% and 44% for predicting no change", "least_change_taken_as_resolved": "22%"}, "refractive index": {"bar": "missed, with an error in a change of 11%, against a bar of 3.5% and 22% for predicting no change", "least_change_taken_as_resolved": "13%"}, "mean bond length": {"bar": "missed, with an error in a change of 2.7% among films, against a bar of 2% and 22% for predicting no change", "least_change_taken_as_resolved": "4%"}, "mean coordination number": {"bar": "missed, with an error in a change of 13% (15% among films), against a bar of 10% and 69% for predicting no change", "least_change_taken_as_resolved": "17%"}}, "failed": {"Tauc gap, between like materials": "an error in a change of 29%, against a bar of 9% and 24% for predicting no change"}}, "atoms_in_the_cell": {"Sb": 42, "Te": 58}, "density_g_per_cm3": 5.896, "youngs_modulus_gpa": 22.023, "mean_coordination": 2.62, "mean_bond_length_angstrom": 2.907, "formation_energy_ev_per_atom": -0.01, "refractive_index": 5.076, "tauc_gap_ev": 0.742, "bulk_modulus_gpa": 19.136, "shear_modulus_gpa": 8.417, "hse06_gap_between_levels_at_gamma_ev": 0.852, "failures": ["It gave no response to a field. The electrons didn't reach self-consistency."], "structure_from_the_learned_potential": {"cubic_cell_side_angstrom": 15.007, "positions_angstrom": {"Sb": [[1.85, 3.868, 12.363], [8.678, 10.015, 4.501], [2.305, 11.088, 5.636], [1.746, 14.667, 7.925], [14.89, 14.579, 4.124], [6.728, 4.643, 2.291], [5.736, 3.974, 5.885], [7.022, 5.078, 13.008], [2.122, 0.55, 0.959], [10.936, 7.33, 8.743], [5.84, 8.749, 13.364], [9.48, 6.439, 6.391], [4.764, 1.274, 12.741], [7.246, 0.037, 8.662], [0.532, 10.849, 1.821], [9.211, 6.957, 14.794], [2.178, 7.081, 6.193], [5.495, 11.712, 2.154], [13.672, 7.197, 11.005], [10.614, 1.389, 9.335], [13.203, 10.943, 13.063], [10.771, 9.409, 0.137], [13.953, 4.772, 7.926], [13.724, 6.016, 13.676], [12.537, 10.835, 4.896], [3.912, 7.629, 3.834], [10.016, 12.921, 7.172], [0.599, 4.28, 1.863], [14.891, 10.783, 9.294], [6.093, 6.498, 9.331], [10.326, 3.186, 0.176], [4.148, 14.821, 4.992], [7.877, 10.135, 9.71], [12.756, 14.669, 7.734], [13.065, 6.188, 4.313], [8.259, 0.272, 12.399], [3.09, 11.931, 13.356], [4.481, 14.106, 14.659], [14.783, 14.475, 11.524], [4.43, 1.37, 2.518], [7.415, 0.375, 1.955], [11.979, 14.519, 14.924]], "Te": [[2.483, 12.948, 2.961], [11.064, 1.374, 12.947], [9.525, 5.586, 2.19], [0.581, 12.886, 14.282], [7.255, 12.366, 7.411], [1.687, 1.377, 5.541], [7.983, 4.594, 7.922], [1.722, 12.745, 10.322], [14.233, 3.23, 13.135], [14.461, 1.375, 9.237], [0.415, 4.6, 4.657], [10.169, 12.501, 4.3], [3.92, 12.813, 7.319], [4.896, 10.148, 4.686], [5.777, 14.011, 10.984], [13.249, 12.343, 2.448], [4.137, 8.24, 11.154], [5.255, 6.356, 14.827], [14.834, 12.774, 6.753], [10.705, 5.268, 13.126], [13.41, 7.519, 7.253], [7.447, 2.682, 14.684], [14.526, 1.333, 1.877], [9.395, 1.121, 6.796], [10.549, 12.392, 13.91], [1.638, 6.645, 13.755], [8.115, 7.555, 11.2], [11.811, 4.676, 9.745], [7.873, 2.602, 3.94], [3.719, 5.165, 7.649], [11.082, 9.168, 12.248], [6.518, 6.638, 4.479], [2.433, 1.223, 11.133], [3.259, 3.006, 14.752], [7.057, 13.021, 14.814], [11.062, 8.729, 3.594], [7.698, 9.852, 1.88], [9.662, 13.834, 10.3], [10.406, 0.577, 2.035], [4.966, 1.449, 7.327], [5.277, 10.856, 10.831], [3.861, 3.944, 3.459], [2.65, 9.324, 7.908], [8.173, 2.483, 10.591], [11.167, 10.312, 7.735], [0.879, 5.772, 9.859], [12.858, 12.512, 10.468], [12.573, 0.875, 5.221], [0.322, 9.123, 4.175], [6.876, 13.565, 4.135], [12.835, 4.862, 1.669], [0.423, 9.373, 11.775], [13.562, 8.916, 0.326], [3.815, 9.899, 0.236], [1.405, 7.055, 1.457], [5.044, 4.236, 11.182], [11.326, 4.387, 5.615], [6.929, 8.674, 7.543]]}}, "structure_relaxed_by_dft": {"cubic_cell_side_angstrom": 15.219, "positions_angstrom": {"Sb": [[1.906, 4.107, 12.436], [8.807, 10.381, 4.405], [2.311, 11.314, 5.662], [1.693, 14.878, 7.847], [0.008, 14.714, 3.936], [6.352, 4.467, 2.443], [5.618, 4.094, 6.099], [7.292, 4.953, 12.978], [1.375, 0.776, 14.89], [11.025, 7.494, 8.726], [6.153, 8.759, 13.416], [9.585, 6.5, 6.396], [4.807, 1.577, 12.648], [7.734, 0.14, 8.974], [0.524, 10.779, 1.772], [9.353, 7.318, 0.064], [1.992, 7.303, 6.647], [5.523, 11.717, 2.125], [13.753, 7.342, 11.372], [11.134, 1.853, 10.082], [13.341, 11.098, 13.195], [11.226, 9.53, 0.443], [14.007, 4.786, 8.228], [13.937, 6.05, 14.046], [12.9, 10.858, 4.853], [3.67, 7.503, 4.207], [10.308, 12.761, 7.329], [0.949, 4.32, 2.247], [15.167, 11.002, 9.344], [6.22, 6.642, 9.438], [10.189, 3.383, 0.44], [4.422, 0.278, 5.144], [7.939, 10.373, 9.776], [12.639, 15.098, 7.319], [13.356, 6.395, 4.299], [8.867, 0.028, 12.83], [2.988, 11.795, 13.53], [4.413, 14.208, 14.328], [15.045, 14.718, 11.499], [3.475, 0.147, 1.565], [7.283, 0.351, 2.111], [11.889, 14.65, 0.238]], "Te": [[2.658, 13.003, 2.896], [11.397, 1.477, 13.462], [9.386, 5.663, 2.294], [0.555, 12.857, 14.584], [7.52, 12.445, 7.57], [1.649, 1.349, 5.487], [8.122, 4.741, 8.108], [1.787, 12.973, 10.388], [14.538, 3.305, 13.247], [14.441, 1.294, 9.187], [0.553, 4.98, 5.005], [10.509, 12.721, 4.446], [4.047, 13.335, 7.032], [4.786, 10.058, 4.682], [6.118, 14.368, 11.104], [13.443, 12.312, 2.411], [4.288, 8.611, 11.296], [5.543, 6.341, 14.754], [15.04, 12.951, 6.783], [10.717, 5.388, 13.638], [13.604, 7.544, 7.475], [7.479, 2.618, 14.849], [14.725, 1.336, 1.712], [10.334, 1.67, 7.358], [10.429, 12.757, 14.081], [1.519, 6.765, 13.95], [8.19, 7.61, 11.371], [11.866, 4.859, 10.083], [7.737, 2.564, 4.09], [3.619, 5.301, 7.869], [11.229, 9.238, 12.675], [6.396, 6.723, 4.296], [2.445, 1.424, 11.067], [3.295, 3.038, 14.89], [6.884, 13.163, 15.039], [11.148, 8.795, 3.79], [7.984, 10.141, 1.771], [9.999, 14.181, 10.373], [10.168, 0.541, 2.225], [4.996, 1.67, 7.568], [5.419, 11.233, 10.962], [3.91, 3.461, 3.755], [2.683, 9.819, 8.089], [8.465, 2.39, 10.914], [11.619, 10.379, 7.93], [0.731, 5.892, 10.114], [13.084, 12.67, 10.743], [13.025, 1.097, 4.863], [0.338, 9.281, 4.336], [6.97, 13.685, 4.252], [13.302, 4.702, 1.948], [0.312, 9.572, 11.928], [13.961, 8.78, 0.461], [3.941, 9.927, 0.237], [2.096, 6.883, 1.478], [5.196, 4.113, 11.187], [11.591, 4.59, 5.675], [6.854, 8.833, 7.715]]}}, "run_times": ["melt and quench on a learned NEP in LAMMPS, and an anneal on PET-MAD-S 1.6, 6 runs (100 atoms): 1,102 to 1,599 s each on 4 vCPUs (AMD EPYC).", "r²SCAN+rVV10 relaxation in VASP, 6 runs (100 atoms): 582 to 2,059 s each on 16 vCPUs (AMD EPYC, Intel Xeon).", "r²SCAN response to a field in VASP, with no result, 3 runs: 116 to 14,755 s each on 16 vCPUs (AMD EPYC).", "r²SCAN+rVV10 elastic constants in VASP, 6 runs (100 atoms): 936 to 1,760 s each on 16 vCPUs (AMD EPYC, Intel Xeon).", "HSE06 levels in VASP, 4 runs (100 atoms): 153 to 319 s each on 16 vCPUs (AMD EPYC).", "r²SCAN optical spectrum in VASP, 4 runs (100 atoms): 553 to 1,247 s each on 16 vCPUs (AMD EPYC).", "r²SCAN response to a field in VASP (100 atoms): 6,305 s on 16 vCPUs (AMD EPYC)."]}